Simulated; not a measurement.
{"material": "ZrO2 with Mg on 3.12% of the cation sites and compensating vacancies on 1.56% of the O sites, as a (001) film at -3% biaxial strain", "wanted": "its permittivity, stiffness and piezoelectric constants", "series": ["Fluorite oxides with 1 Mg on cation sites and 1 anion vacancy, in a cell of 32 formula units, as a (001) film at -3% strain: the host changes", "ZrO2 with 1 X on cation sites and 1 anion vacancy, in a cell of 32 formula units, as a (001) film at -3% strain: the element X changes", "ZrO2 with 1 Mg on cation sites and 1 anion vacancy, in a cell of 32 formula units, as a (001) film: the strain changes"], "method": "Plane-wave PAW DFT in our DFT code, at 0 K, in a neutral periodic cell of 32 formula units, Zr31MgO63, with a smooth cutoff centred at 570 eV (510 in HSE06). Structures were searched with the learned potential PET-MAD, and relaxed on the forces of r²SCAN+rVV10. The cations are in one fixed quasi-random arrangement. Vacancies and guest anions are on the lowest sites that a search of each stress-free phase found. The search for the tetragonal phase leans against forms in which Hf and Zr lose their eighth bond, so such a form can lie lower. The film is a bulk cell with no surfaces, whose plane is held at this strain from the same composition's stress-free polar phase (positive is tensile). It can stretch and shear out of that plane. The other phases are clamped to that plane, each in the lowest of the orientations that fit it best. One that wasn't found may last in an orientation that fits less well. Values in r²SCAN, PBEsol and LDA are each relaxed again in that functional, on its own lattice. Gaps are between the last filled and the first empty level on four k-points that include Γ, after a search for lower electronic states, and HSE06's are on the r²SCAN+rVV10 structures. Optical permittivities and Born charges are by perturbation theory, on k-points that our DFT code refines. The ions' harmonic response, the stiffness and the Berry phases are by finite differences on the k-point (¼, ¼, ¼).", "definitions": "Permittivities are relative and at fixed strain, stiffnesses are at fixed field, and piezoelectric constants are the proper ones. All are those of one domain, with no part from moving walls, hopping defects or a change of phase. Axes 1, 2 and 3 are x, y and z, which lie along or near each cell's a, b and c. In the polar phase a is the long axis, and c points along the polarisation as counted from the fluorite structure. The tetragonal phase has a cell like the fluorite's, and its fourfold axis is that of its largest shift, which is usually a. d33f is along the normal of the film, with the plane across it clamped. A mean is a third of the trace. Stiffnesses are the slopes of the stress in the strained state, and C13 is that of σ3. The effective polar frequency is that at which one vibration with all the Born charges' strength would give the ions' part of the permittivity. The shifts are means along axis 3, for a field or a strain along it, and linearity is tested only there. Coordinations are Hoppe's effective ones.", "known_errors": ["Mean errors of r²SCAN+rVV10 against measurements at room temperature, with marks that were set beforehand: monoclinic and polar fluorites' static permittivity, 17% on 4 values (mark 25%); bulk yttria-stabilised zirconia's static permittivity, 21% on 4 values (mark 20%) and 44% on 1 change with doping, which misses; doped tetragonal and cubic films' static permittivity, 41% on 6 values (mark 25%), which misses; yttria-stabilised zirconia's optical permittivity, 9% on 1 value (mark 10%).", "For HfO2 and its alloys alone, the sizes were off by these amounts: static permittivity −31 to +145% (8 values).", "For ZrO2 and its alloys alone, the sizes were off by these amounts: static permittivity −11 to +27% (6 values); optical permittivity +9% (1 value).", "Laboratories differ by up to about half on these permittivities. Stiffnesses, piezoelectric constants, strained films and uncompensated vacancies weren't checked against measurements.", "Against denser k-meshes, in one or two doped cells, the semilocal permittivities, stiffnesses and e33 moved by 0.2% at most, and the shears' e by under 2%, but the one k-point splits tetragonal HfO2's two equal principal values by up to 6%.", "In 16 polar cells VASP, along our DFT code's patterns of shifts, differed on average by 2.9% in the ions' part of ε33, 3.7% in e33 and 0.6% in C33.", "In 3 doped hafnias, the standard deviation between two or three quasi-random arrangements was 0 to 2% in the monoclinic phase's mean static permittivity, 1 to 5% in the polar one's, 18 to 39% in the tetragonal one's and 7 to 43% in e33.", "In 5 doped zirconias, the standard deviation between two or three quasi-random arrangements was 0 to 1% in the monoclinic phase's mean static permittivity, 1 to 10% in the polar one's, 2 to 7% in the tetragonal one's and 3 to 32% in e33."], "doubts": ["Some of these results are doubtful; see the notes after them."], "phases": {"polar orthorhombic (Pca2₁)": {"mean_static_permittivity": {"r²SCAN+rVV10": 23.4, "r²SCAN": 23.7, "PBEsol": 24.5, "LDA": 23.9}, "static_permittivity_normal_to_the_film": {"r²SCAN+rVV10": 27.9, "r²SCAN": 28.0, "PBEsol": 28.5, "LDA": 28.5}, "static_permittivity_11_22_33": {"r²SCAN+rVV10": [19.3, 22.9, 27.9], "r²SCAN": [19.8, 23.5, 28.0], "PBEsol": [20.4, 24.7, 28.5], "LDA": [19.5, 23.8, 28.5]}, "mean_optical_permittivity": {"r²SCAN+rVV10": 5.0, "r²SCAN": 4.98, "PBEsol": 5.45, "LDA": 5.43}, "e33_C_per_m2": {"r²SCAN+rVV10": -0.28, "r²SCAN": -0.05, "PBEsol": -0.23, "LDA": -0.52}, "e31_C_per_m2": {"r²SCAN+rVV10": -0.21, "r²SCAN": -0.34, "PBEsol": -0.11, "LDA": 0.39}, "e32_C_per_m2": {"r²SCAN+rVV10": -2.23, "r²SCAN": -2.09, "PBEsol": -2.08, "LDA": -2.21}, "e15_C_per_m2": {"r²SCAN+rVV10": 0.05, "r²SCAN": 0.03, "PBEsol": 0.06, "LDA": 0.15}, "e24_C_per_m2": {"r²SCAN+rVV10": 0.93, "r²SCAN": 0.92, "PBEsol": 0.98, "LDA": 1.1}, "d33f_pm_per_V": {"r²SCAN+rVV10": -0.66, "r²SCAN": -0.11, "PBEsol": -0.57, "LDA": -1.18}, "C11_C22_C33_GPa": {"r²SCAN+rVV10": [446, 376, 416], "r²SCAN": [439, 380, 416], "PBEsol": [430, 366, 405], "LDA": [444, 383, 428]}, "C23_C13_C12_GPa": {"r²SCAN+rVV10": [161, 143, 217], "r²SCAN": [160, 137, 209], "PBEsol": [158, 142, 212], "LDA": [167, 155, 234]}, "C44_C55_C66_GPa": {"r²SCAN+rVV10": [85, 96, 140], "r²SCAN": [84, 93, 137], "PBEsol": [78, 90, 133], "LDA": [79, 95, 138]}, "gap_eV": {"r²SCAN+rVV10": 4.04, "r²SCAN": 4.1, "PBEsol": 3.6, "LDA": 3.59, "HSE06": 5.18}, "lattice_constants_A": {"r²SCAN+rVV10": [5.103, 4.907, 5.199], "r²SCAN": [5.119, 4.918, 5.21], "PBEsol": [5.09, 4.897, 5.19], "LDA": [5.047, 4.864, 5.154]}, "what_explains_them_in_r²SCAN+rVV10": {"angles_deg": [89.9, 90.2, 90.0], "volume_per_cation_site_A3": 32.55, "density_g_per_cm3": 6.154, "by_element": {"Mg": {"coordination": 5.6, "bond_A": 2.084, "bader_charge_e": 1.76, "mean_born_charge_e": 2.27, "shift_against_O_pm_per_MV_per_cm": 1.45, "shift_against_O_pm_per_percent_of_strain": -0.43}, "Zr": {"coordination": 6.7, "bond_A": 2.12, "bader_charge_e": 2.68, "mean_born_charge_e": 5.35, "shift_against_O_pm_per_MV_per_cm": 0.94, "shift_against_O_pm_per_percent_of_strain": -0.51}, "O": {"coordination": 3.4, "bond_A": 2.117, "bader_charge_e": -1.35, "mean_born_charge_e": -2.67}}, "mean_stress_in_the_plane_GPa": -14.6, "anions'_mean_polar_shift_A": 0.299, "vacancies'_and_guest_anions'_sites": [{"what": "anion vacancy", "bonded_sites": ["Mg", "Zr", "Zr"], "nearest_dopant_A": 2.0}], "effective_polar_frequency_per_cm": 323, "ions'_part_of_the_permittivity_33": {"linear": 22.9, "between fields of ±1 MV/cm": 23.0}, "with_the_ions_clamped": {"e33_C_per_m2": 0.67, "C33_GPa": 440}, "ions'_part_of_e33_C_per_m2": {"linear": -0.95, "between strains of ±0.5%": -0.95}}}, "tetragonal (P4₂/nmc)": {"orientation": "It has its fourfold axis along the film's normal.", "mean_static_permittivity": {"r²SCAN+rVV10": 37.4, "r²SCAN": 42.5, "PBEsol": 39.7, "LDA": 32.9}, "static_permittivity_normal_to_the_film": {"r²SCAN+rVV10": 18.6, "r²SCAN": 18.5, "PBEsol": 20.0, "LDA": 20.5}, "static_permittivity's_principal_values": {"r²SCAN+rVV10": [18.6, 42.8, 50.9], "r²SCAN": [18.5, 49.1, 60.0], "PBEsol": [20.0, 45.3, 53.8], "LDA": [20.5, 36.6, 41.7]}, "mean_optical_permittivity": {"r²SCAN+rVV10": 5.03, "r²SCAN": 5.0, "PBEsol": 5.5, "LDA": 5.51}, "gap_eV": {"r²SCAN+rVV10": 4.42, "r²SCAN": 4.46, "PBEsol": 3.9, "LDA": 3.83, "HSE06": 5.55}, "lattice_constants_A": {"r²SCAN+rVV10": [5.103, 4.907, 5.227], "r²SCAN": [5.119, 4.918, 5.253], "PBEsol": [5.09, 4.897, 5.205], "LDA": [5.047, 4.864, 5.139]}, "share_of_Hf_and_Zr_with_eight_bonds_of_those_that_vacancies_allow": {"r²SCAN+rVV10": 1.0, "r²SCAN": 1.0, "PBEsol": 1.0, "LDA": 1.0}, "what_explains_them_in_r²SCAN+rVV10": {"angles_deg": [90.1, 89.9, 90.0], "volume_per_cation_site_A3": 32.72, "density_g_per_cm3": 6.122, "by_element": {"Mg": {"coordination": 5.2, "bond_A": 2.089, "bader_charge_e": 1.77, "mean_born_charge_e": 2.32, "shift_against_O_pm_per_MV_per_cm": 0.71}, "Zr": {"coordination": 6.7, "bond_A": 2.139, "bader_charge_e": 2.69, "mean_born_charge_e": 5.42, "shift_against_O_pm_per_MV_per_cm": 0.5}, "O": {"coordination": 3.4, "bond_A": 2.138, "bader_charge_e": -1.35, "mean_born_charge_e": -2.7}}, "mean_stress_in_the_plane_GPa": -8.6, "anions'_mean_tetragonal_shift_along_a_b_c_A": [0.01, 0.01, 0.25], "vacancies'_and_guest_anions'_sites": [{"what": "anion vacancy", "bonded_sites": ["Mg", "Zr", "Zr", "Zr"], "nearest_dopant_A": 2.0}], "effective_polar_frequency_per_cm": 243, "ions'_part_of_the_permittivity_33": {"linear": 13.8, "between fields of ±1 MV/cm": 13.9}}}, "monoclinic (P2₁/c)": {"orientation": "It has its long axis (when stress-free) along the film's normal and its twofold axis in the film's plane.", "mean_static_permittivity": {"r²SCAN+rVV10": 18.1, "r²SCAN": 18.4, "PBEsol": 18.8, "LDA": 17.9}, "static_permittivity_normal_to_the_film": {"r²SCAN+rVV10": 15.7, "r²SCAN": 15.9, "PBEsol": 16.3, "LDA": 15.5}, "static_permittivity's_principal_values": {"r²SCAN+rVV10": [15.5, 19.0, 19.7], "r²SCAN": [15.7, 19.4, 20.1], "PBEsol": [16.1, 19.8, 20.6], "LDA": [15.4, 18.7, 19.7]}, "mean_optical_permittivity": {"r²SCAN+rVV10": 4.84, "r²SCAN": 4.8, "PBEsol": 5.26, "LDA": 5.26}, "gap_eV": {"r²SCAN+rVV10": 4.12, "r²SCAN": 4.14, "PBEsol": 3.58, "LDA": 3.57, "HSE06": 5.25}, "lattice_constants_A": {"r²SCAN+rVV10": [5.103, 4.907, 5.422], "r²SCAN": [5.119, 4.918, 5.454], "PBEsol": [5.09, 4.897, 5.424], "LDA": [5.047, 4.864, 5.376]}, "what_explains_them_in_r²SCAN+rVV10": {"angles_deg": [97.6, 90.0, 90.0], "volume_per_cation_site_A3": 33.65, "density_g_per_cm3": 5.953, "by_element": {"Mg": {"coordination": 5.7, "bond_A": 2.082, "bader_charge_e": 1.76, "mean_born_charge_e": 2.27, "shift_against_O_pm_per_MV_per_cm": 0.55}, "Zr": {"coordination": 6.5, "bond_A": 2.111, "bader_charge_e": 2.67, "mean_born_charge_e": 5.28, "shift_against_O_pm_per_MV_per_cm": 0.43}, "O": {"coordination": 3.4, "bond_A": 2.11, "bader_charge_e": -1.34, "mean_born_charge_e": -2.63}}, "mean_stress_in_the_plane_GPa": -14.0, "vacancies'_and_guest_anions'_sites": [{"what": "anion vacancy", "bonded_sites": ["Mg", "Zr", "Zr"], "nearest_dopant_A": 2.0}], "effective_polar_frequency_per_cm": 375, "ions'_part_of_the_permittivity_33": {"linear": 11.1, "between fields of ±1 MV/cm": 11.1}}}}, "changes": {"from": "ZrO2 with Mg on 3.12% of the cation sites and compensating vacancies on 1.56% of the O sites, as a (001) film at 0% biaxial strain", "the polar phase's static permittivity normal to the film": {"r²SCAN+rVV10": 0.5, "r²SCAN": -0.2, "PBEsol": 0.3, "LDA": 2.0, "methods_agree_on_the_sign": "too close to tell"}, "the polar phase's e33, in C/m²": {"r²SCAN+rVV10": 1.19, "r²SCAN": 1.26, "PBEsol": 1.15, "LDA": 1.09, "methods_agree_on_the_sign": "yes"}, "the polar phase's d33 with its plane clamped, in pm/V": {"r²SCAN+rVV10": 3.27, "r²SCAN": 3.39, "PBEsol": 3.26, "LDA": 3.11, "methods_agree_on_the_sign": "yes"}, "the monoclinic phase's static permittivity normal to the film, with its long axis (when stress-free) along the film's normal and its twofold axis in the film's plane": {"r²SCAN+rVV10": -0.6, "r²SCAN": -0.8, "PBEsol": -0.6, "LDA": -0.4, "methods_agree_on_the_sign": "yes"}}, "r²SCAN+rVV10_structure_of_the_polar_phase": {"cell_A": [[10.207, 0.0, 0.0], [0.0, 9.814, 0.0], [-0.033, 0.012, 10.399]], "fractional_positions": {"Mg": "0.9754 0.9705 0.9906", "Zr": "0.9823 0.9898 0.5046; 0.0149 0.7622 0.7538; 0.0148 0.7628 0.2510; 0.9854 0.4871 0.9989; 0.9829 0.4937 0.5023; 0.0151 0.2576 0.7477; 0.0088 0.2637 0.2634; 0.7685 0.9888 0.7524; 0.7722 0.9900 0.2471; 0.7353 0.7613 0.0017; 0.7327 0.7616 0.5009; 0.7668 0.4897 0.7519; 0.7651 0.4933 0.2484; 0.7395 0.2532 0.0030; 0.7327 0.2590 0.5004; 0.4817 0.9884 0.0012; 0.4826 0.9897 0.5004; 0.5166 0.7610 0.7504; 0.5161 0.7627 0.2518; 0.4897 0.4940 0.9983; 0.4832 0.4908 0.4978; 0.5192 0.2595 0.7487; 0.5172 0.2594 0.2498; 0.2634 0.9869 0.7541; 0.2616 0.9889 0.2515; 0.2284 0.7644 0.0026; 0.2327 0.7608 0.5010; 0.2656 0.4946 0.7468; 0.2644 0.4912 0.2427; 0.2502 0.2632 0.9871; 0.2352 0.2602 0.4985", "O": "0.8680 0.8484 0.8746; 0.8787 0.8504 0.6258; 0.8698 0.8540 0.3769; 0.8739 0.8431 0.1285; 0.9380 0.5838 0.8171; 0.8127 0.5878 0.5675; 0.9344 0.5881 0.3177; 0.8127 0.5822 0.0605; 0.8723 0.3474 0.8766; 0.8792 0.3528 0.6252; 0.8671 0.3557 0.3777; 0.8853 0.3543 0.1283; 0.9384 0.0839 0.8055; 0.8114 0.0861 0.5664; 0.9362 0.0886 0.3249; 0.8452 0.0967 0.0749; 0.6182 0.8984 0.8772; 0.6290 0.8989 0.6259; 0.6201 0.9002 0.3751; 0.6293 0.9016 0.1251; 0.6856 0.6628 0.8151; 0.5614 0.6652 0.5632; 0.6846 0.6642 0.3168; 0.5633 0.6655 0.0691; 0.6224 0.3963 0.8746; 0.6303 0.3987 0.6242; 0.6186 0.3982 0.3738; 0.6343 0.3949 0.1235; 0.6859 0.1607 0.8200; 0.5628 0.1636 0.5665; 0.6875 0.1639 0.3141; 0.5676 0.1591 0.0669; 0.3695 0.8510 0.8769; 0.3785 0.8530 0.6268; 0.3695 0.8519 0.3763; 0.3772 0.8528 0.1261; 0.4375 0.5876 0.8136; 0.3133 0.5871 0.5647; 0.4337 0.5861 0.3111; 0.3113 0.5825 0.0602; 0.3749 0.3571 0.8695; 0.3811 0.3524 0.6225; 0.3670 0.3536 0.3702; 0.3870 0.3537 0.1198; 0.4315 0.0914 0.8226; 0.3125 0.0874 0.5682; 0.4336 0.0878 0.3165; 0.3022 0.0875 0.0663; 0.1191 0.8967 0.8776; 0.1290 0.8984 0.6274; 0.1191 0.8981 0.3783; 0.1241 0.9014 0.1268; 0.1854 0.6635 0.8185; 0.0640 0.6644 0.5686; 0.1868 0.6625 0.3166; 0.0684 0.6525 0.0766; 0.1231 0.3973 0.8734; 0.1311 0.3978 0.6229; 0.1178 0.4012 0.3729; 0.1292 0.3609 0.1182; 0.1837 0.1617 0.8214; 0.0632 0.1664 0.5619; 0.1817 0.1633 0.3128"}}, "notes_on_the_results": {"doubts": ["The methods disagree widely on the polar phase's e33, in C/m²: from -0.52 to -0.05."]}, "run_times": ["one phase's search with PET-MAD, and its r²SCAN+rVV10 relaxations in our DFT code, 3 runs (95 atoms): 528 to 604 s each on 4 vCPUs (AMD EPYC).", "one phase's search with PET-MAD, and its r²SCAN+rVV10 relaxations in our DFT code, 3 runs (95 atoms): 597 to 859 s each on 8 vCPUs (AMD EPYC).", "one phase's r²SCAN+rVV10 relaxations in our DFT code as a clamped film, with starts and steps from PET-MAD, 3 runs (95 atoms): 165 to 335 s each on 8 vCPUs (AMD EPYC, Intel Xeon).", "r²SCAN+rVV10 relaxations and responses to fields and strains, for 3 phases, in our DFT code (95 atoms): 4,537 s on 16 vCPUs (Intel Xeon).", "the phases relaxed again in r²SCAN, in our DFT code, with steps from PET-MAD (95 atoms): 216 s on 8 vCPUs (AMD EPYC).", "r²SCAN relaxations and responses to fields and strains, for 3 phases, in our DFT code (95 atoms): 1,667 s on 16 vCPUs (AMD EPYC).", "the phases relaxed again in PBEsol, in our DFT code, with steps from PET-MAD (95 atoms): 159 s on 8 vCPUs (Intel Xeon).", "PBEsol relaxations and responses to fields and strains, for 3 phases, in our DFT code (95 atoms): 846 s on 16 vCPUs (AMD EPYC).", "the phases relaxed again in LDA, in our DFT code, with steps from PET-MAD (95 atoms): 196 s on 8 vCPUs (AMD EPYC).", "LDA relaxations and responses to fields and strains, for 3 phases, in our DFT code (95 atoms): 1,863 s on 16 vCPUs (Intel Xeon Platinum 8375C).", "HSE06 single points in our DFT code, with a search for lower electronic states (95 atoms): 22 s on one H100."]}